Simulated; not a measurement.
{"formula": "BaF2", "space_group": "P-62m", "property": "Bader charges", "method": {"name": "r²SCAN, with Bader's analysis of the density", "program": "our DFT code", "known_error": "In our tests on over 100 crystals, our DFT code's and VASP's mean charges of an element differed by 0.01 e in the median, and by about 0.3 e at most, in perchlorates, where our DFT code's match a calculation with all the electrons."}, "notes": ["A Bader charge is not an oxidation state: in a salt it's usually smaller, and in an alloy it also counts how the atoms share the space.", "Our own script averages the atoms' charges, and gives any maximum of the density on a bond between two like atoms of a non-metal or metalloid to those atoms.", "The remaining notes are on the crystal's structure and ground state.", "The gap of a halide in r²SCAN is typically 25 to 35% too narrow, by our tests."], "structure": {"cell": {"a": 6.813, "c": 3.976}, "sites": [["Ba", "1a", 0, 0, 0], ["Ba", "2d", "1/3", "2/3", 0.5], ["F", "3f", 0.4145, 0, 0], ["F", "3g", 0.7434, 0, 0.5]], "relaxed_in": "r²SCAN", "starting_structure": "a calculated one from the Open Quantum Materials Database"}, "values": {"mean_charges_e": {"Ba": 1.71, "F": -0.85}, "mean_basin_volumes_Å3": {"Ba": 23.0, "F": 15.1}}, "ground_state": {"method": "r²SCAN", "program": "our DFT code", "energy_above_hull_meV_per_atom": 24, "magnetic_order": "none"}, "notes_on_the_results": {"notes": ["The remaining notes are on the crystal's structure and ground state.", "The crystal lies 24 meV per atom above another structure of this formula, a measured one (COD 9009004) in space group Fm-3m."]}, "run_times": {"this_property": ["Our DFT code, r²SCAN single point with Bader charges (9 atoms, 360 k-points): 20 s on 4 vCPUs (Intel Xeon)."]}}